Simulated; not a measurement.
{"material": "amorphous Sc₀.₇Si₀.₃O₁.₄₁N₀.₁₆ on GaN", "family": "amorphous insulators on GaN and silicon carbide", "design": {"channel": "GaN", "host": "Sc", "guest": "Si", "share": 0.3, "nitrogen": 0.1}, "what": "one periodic stack of amorphous Sc₀.₇Si₀.₃O₁.₄₁N₀.₁₆ and GaN(0001), with two interfaces", "formula": "Ga120Sc32H18N128O73Si14", "method": "Quenched from the melt with the learned potential PET-MAD, and partly relaxed in r²SCAN with the channel's inner planes held. The barriers use this stack's line-up, HSE06 edges for the channel, and dielectric-dependent PBE0 edges for the vibrating glass. The channel is two mirrored halves, whose backs are capped with hydrogen and face each other across a gap.", "check_against_measurements": {"summary": "Barriers for holes were compared with 18 photoemission values from three groups, mostly of simple oxides on GaN. A change of insulator within one group's values was 0.63 eV off, against 1.03 eV for predicting no change, but among the metal oxides alone it was hardly better than predicting no change. Barriers for electrons failed the same check (1.6 eV off, no better than no change), and oxynitrides, the interface's own dipole and the other properties are unchecked.", "properties": {"barrier for holes": {"bar": "missed, with an error in a change of 0.63 eV, where 0.5 was allowed and predicting no change gives 1.03", "least_change_taken_as_resolved": "0.65 eV"}}, "failed": {"barrier for electrons": "an error in a change of 1.63 eV, against a bar of 0.50 and 1.60 for predicting no change"}}, "known_limit": "Against 12 measured cases on GaN and SiC, ten of this method's conduction edges were within about 0.8 eV, as often high as low. MgO's was about 3 eV too low, and that of an oxide of Al and Ti 1.5 eV too high. So a change in the barrier for electrons between insulators was no better than predicting none.", "caveats": ["By our own rule, a cell is partly crystallised if its cations' strongest Bragg peak is over half a perfect crystal's. Glassy ones have 0.15 to 0.4 of it, and some lie between.", "The hybrid's gaps of these glasses can miss those of real films by about 2 eV either way. Silica's is 9.9 eV against a measured 8.9 (Afanas'ev and Stesmans, 2000), and MgO's barriers on GaN are 2.3 eV for holes and 0.1 for electrons, against a measured 1.2 and 2.8 (Supardan and colleagues, 2019)."], "quench_ps": 13.8, "partly_crystallised": false, "strongest_bragg_peak_of_the_cations": 0.167, "barriers_ev": {"electrons": 2.482, "holes": 0.259}, "r2scan_gap_at_one_k_point_ev": 1.628, "largest_force_left_ev_angstrom": 0.095, "structure_from_learned_potential": {"lattice_angstrom": [[9.567, 5.524, 0.0], [-9.567, 5.524, 0.0], [0.0, 0.0, 45.339]], "sites_fractional": [["Ga", 0.994, 0.5009, 0.6182], ["Ga", 0.1644, 0.8341, 0.6162], ["Ga", 0.9905, 0.0002, 0.6184], ["Ga", 0.16, 0.3328, 0.6195], ["Ga", 0.3305, 0.6651, 0.6174], ["Ga", 0.3307, 0.1695, 0.619], ["Ga", 0.4993, 0.5054, 0.6202], ["Ga", 0.6665, 0.8355, 0.6185], ["Ga", 0.4933, 0.9961, 0.6181], ["Ga", 0.6635, 0.3325, 0.6183], ["Ga", 0.8321, 0.6664, 0.6202], ["Ga", 0.8234, 0.1606, 0.6185], ["N", 0.163, 0.6655, 0.6039], ["N", 0.3301, 0.0018, 0.6045], ["N", 0.1619, 0.167, 0.6053], ["N", 0.3282, 0.4975, 0.6051], ["N", 0.4977, 0.8323, 0.6045], ["N", 0.4974, 0.3367, 0.6056], ["N", 0.6671, 0.6686, 0.605], ["N", 0.8281, 0.0003, 0.6029], ["N", 0.6585, 0.1628, 0.6045], ["N", 0.8289, 0.4989, 0.6039], ["N", 0.9984, 0.8365, 0.605], ["N", 0.9922, 0.3315, 0.6058], ["Ga", 0.1661, 0.666, 0.561], ["Ga", 0.3333, 0.0006, 0.5612], ["Ga", 0.166, 0.1667, 0.5619], ["Ga", 0.333, 0.4992, 0.5618], ["Ga", 0.5005, 0.8334, 0.5614], ["Ga", 0.5, 0.3343, 0.562], ["Ga", 0.6671, 0.6668, 0.562], ["Ga", 0.8326, 0.9999, 0.5608], ["Ga", 0.6659, 0.1662, 0.5614], ["Ga", 0.8328, 0.5001, 0.5614], ["Ga", 0.999, 0.8335, 0.5616], ["Ga", 0.999, 0.3329, 0.562], ["N", 0.0, 0.5, 0.5474], ["N", 0.1667, 0.8333, 0.5474], ["N", 0.0, 0.0, 0.5474], ["N", 0.1667, 0.3333, 0.5474], ["N", 0.3333, 0.6667, 0.5474], ["N", 0.3333, 0.1667, 0.5474], ["N", 0.5, 0.5, 0.5474], ["N", 0.6667, 0.8333, 0.5474], ["N", 0.5, 0.0, 0.5474], ["N", 0.6667, 0.3333, 0.5474], ["N", 0.8333, 0.6667, 0.5474], ["N", 0.8333, 0.1667, 0.5474], ["Ga", 0.0, 0.5, 0.5043], ["Ga", 0.1667, 0.8333, 0.5043], ["Ga", 0.0, 0.0, 0.5043], ["Ga", 0.1667, 0.3333, 0.5043], ["Ga", 0.3333, 0.6667, 0.5043], ["Ga", 0.3333, 0.1667, 0.5043], ["Ga", 0.5, 0.5, 0.5043], ["Ga", 0.6667, 0.8333, 0.5043], ["Ga", 0.5, 0.0, 0.5043], ["Ga", 0.6667, 0.3333, 0.5043], ["Ga", 0.8333, 0.6667, 0.5043], ["Ga", 0.8333, 0.1667, 0.5043], ["N", 0.1667, 0.6667, 0.4902], ["N", 0.3333, 1.0, 0.4902], ["N", 0.1667, 0.1667, 0.4902], ["N", 0.3333, 0.5, 0.4902], ["N", 0.5, 0.8333, 0.4902], ["N", 0.5, 0.3333, 0.4902], ["N", 0.6667, 0.6667, 0.4902], ["N", 0.8333, 1.0, 0.4902], ["N", 0.6667, 0.1667, 0.4902], ["N", 0.8333, 0.5, 0.4902], ["N", 0.0, 0.8333, 0.4902], ["N", 1.0, 0.3333, 0.4902], ["Ga", 0.1667, 0.6667, 0.447], ["Ga", 0.3333, 1.0, 0.447], ["Ga", 0.1667, 0.1667, 0.447], ["Ga", 0.3333, 0.5, 0.447], ["Ga", 0.5, 0.8333, 0.447], ["Ga", 0.5, 0.3333, 0.447], ["Ga", 0.6667, 0.6667, 0.447], ["Ga", 0.8333, 1.0, 0.447], ["Ga", 0.6667, 0.1667, 0.447], ["Ga", 0.8333, 0.5, 0.447], ["Ga", 0.0, 0.8333, 0.447], ["Ga", 1.0, 0.3333, 0.447], ["N", 0.0, 0.5, 0.4329], ["N", 0.1667, 0.8333, 0.4329], ["N", 0.0, 0.0, 0.4329], ["N", 0.1667, 0.3333, 0.4329], ["N", 0.3333, 0.6667, 0.4329], ["N", 0.3333, 0.1667, 0.4329], ["N", 0.5, 0.5, 0.4329], ["N", 0.6667, 0.8333, 0.4329], ["N", 0.5, 0.0, 0.4329], ["N", 0.6667, 0.3333, 0.4329], ["N", 0.8333, 0.6667, 0.4329], ["N", 0.8333, 0.1667, 0.4329], ["Ga", 0.0, 0.5, 0.3897], ["Ga", 0.1667, 0.8333, 0.3897], ["Ga", 0.0, 0.0, 0.3897], ["Ga", 0.1667, 0.3333, 0.3897], ["Ga", 0.3333, 0.6667, 0.3897], ["Ga", 0.3333, 0.1667, 0.3897], ["Ga", 0.5, 0.5, 0.3897], ["Ga", 0.6667, 0.8333, 0.3897], ["Ga", 0.5, 0.0, 0.3897], ["Ga", 0.6667, 0.3333, 0.3897], ["Ga", 0.8333, 0.6667, 0.3897], ["Ga", 0.8333, 0.1667, 0.3897], ["N", 0.1667, 0.6667, 0.3756], ["N", 0.3333, 1.0, 0.3756], ["N", 0.1667, 0.1667, 0.3756], ["N", 0.3333, 0.5, 0.3756], ["N", 0.5, 0.8333, 0.3756], ["N", 0.5, 0.3333, 0.3756], ["N", 0.6667, 0.6667, 0.3756], ["N", 0.8333, 1.0, 0.3756], ["N", 0.6667, 0.1667, 0.3756], ["N", 0.8333, 0.5, 0.3756], ["N", 0.0, 0.8333, 0.3756], ["N", 1.0, 0.3333, 0.3756], ["H", 0.3333, 1.0, 0.3531], ["H", 0.1667, 0.1667, 0.3531], ["H", 0.3333, 0.5, 0.3531], ["H", 0.5, 0.8333, 0.3531], ["H", 0.6667, 0.6667, 0.3531], ["H", 0.6667, 0.1667, 0.3531], ["H", 0.8333, 0.5, 0.3531], ["H", 0.0, 0.8333, 0.3531], ["H", 1.0, 0.3333, 0.3531], ["Ga", 0.0027, 0.5032, 0.9985], ["Ga", 0.1699, 0.8354, 0.0078], ["Ga", 0.0067, 0.0048, 0.9979], ["Ga", 0.1703, 0.3396, 0.0019], ["Ga", 0.3503, 0.6747, 0.9978], ["Ga", 0.3349, 0.1667, 0.0006], ["Ga", 0.4992, 0.497, 0.0009], ["Ga", 0.6763, 0.84, 0.0022], ["Ga", 0.5046, 0.0027, 0.0011], ["Ga", 0.6684, 0.3362, 0.9982], ["Ga", 0.8401, 0.6696, 0.9972], ["Ga", 0.8378, 0.1715, 0.9992], ["N", 0.1766, 0.6691, 0.0122], ["N", 0.3374, 0.0008, 0.0157], ["N", 0.17, 0.1718, 0.0141], ["N", 0.3383, 0.5058, 0.0149], ["N", 0.5072, 0.8378, 0.0148], ["N", 0.5019, 0.3326, 0.0141], ["N", 0.6706, 0.6658, 0.0128], ["N", 0.8427, 0.0077, 0.0141], ["N", 0.6704, 0.1713, 0.0138], ["N", 0.8358, 0.5027, 0.0128], ["N", 0.0015, 0.8338, 0.0146], ["N", 0.0027, 0.3384, 0.0141], ["Ga", 0.168, 0.6646, 0.0573], ["Ga", 0.3355, 0.0017, 0.0587], ["Ga", 0.1667, 0.1669, 0.0571], ["Ga", 0.3342, 0.5009, 0.0576], ["Ga", 0.5004, 0.8334, 0.0575], ["Ga", 0.5008, 0.3332, 0.0572], ["Ga", 0.6675, 0.6661, 0.0567], ["Ga", 0.8354, 0.0021, 0.0571], ["Ga", 0.6679, 0.168, 0.0569], ["Ga", 0.8333, 0.5002, 0.0563], ["Ga", 0.9979, 0.8331, 0.0579], ["Ga", 0.9998, 0.3336, 0.0572], ["N", 0.0, 0.5, 0.0714], ["N", 0.1667, 0.8333, 0.0714], ["N", 0.0, 0.0, 0.0714], ["N", 0.1667, 0.3333, 0.0714], ["N", 0.3333, 0.6667, 0.0714], ["N", 0.3333, 0.1667, 0.0714], ["N", 0.5, 0.5, 0.0714], ["N", 0.6667, 0.8333, 0.0714], ["N", 0.5, 0.0, 0.0714], ["N", 0.6667, 0.3333, 0.0714], ["N", 0.8333, 0.6667, 0.0714], ["N", 0.8333, 0.1667, 0.0714], ["Ga", 0.0, 0.5, 0.1146], ["Ga", 0.1667, 0.8333, 0.1146], ["Ga", 0.0, 0.0, 0.1146], ["Ga", 0.1667, 0.3333, 0.1146], ["Ga", 0.3333, 0.6667, 0.1146], ["Ga", 0.3333, 0.1667, 0.1146], ["Ga", 0.5, 0.5, 0.1146], ["Ga", 0.6667, 0.8333, 0.1146], ["Ga", 0.5, 0.0, 0.1146], ["Ga", 0.6667, 0.3333, 0.1146], ["Ga", 0.8333, 0.6667, 0.1146], ["Ga", 0.8333, 0.1667, 0.1146], ["N", 0.1667, 0.6667, 0.1287], ["N", 0.3333, 1.0, 0.1287], ["N", 0.1667, 0.1667, 0.1287], ["N", 0.3333, 0.5, 0.1287], ["N", 0.5, 0.8333, 0.1287], ["N", 0.5, 0.3333, 0.1287], ["N", 0.6667, 0.6667, 0.1287], ["N", 0.8333, 1.0, 0.1287], ["N", 0.6667, 0.1667, 0.1287], ["N", 0.8333, 0.5, 0.1287], ["N", 0.0, 0.8333, 0.1287], ["N", 1.0, 0.3333, 0.1287], ["Ga", 0.1667, 0.6667, 0.1719], ["Ga", 0.3333, 1.0, 0.1719], ["Ga", 0.1667, 0.1667, 0.1719], ["Ga", 0.3333, 0.5, 0.1719], ["Ga", 0.5, 0.8333, 0.1719], ["Ga", 0.5, 0.3333, 0.1719], ["Ga", 0.6667, 0.6667, 0.1719], ["Ga", 0.8333, 1.0, 0.1719], ["Ga", 0.6667, 0.1667, 0.1719], ["Ga", 0.8333, 0.5, 0.1719], ["Ga", 0.0, 0.8333, 0.1719], ["Ga", 1.0, 0.3333, 0.1719], ["N", 0.0, 0.5, 0.186], ["N", 0.1667, 0.8333, 0.186], ["N", 0.0, 0.0, 0.186], ["N", 0.1667, 0.3333, 0.186], ["N", 0.3333, 0.6667, 0.186], ["N", 0.3333, 0.1667, 0.186], ["N", 0.5, 0.5, 0.186], ["N", 0.6667, 0.8333, 0.186], ["N", 0.5, 0.0, 0.186], ["N", 0.6667, 0.3333, 0.186], ["N", 0.8333, 0.6667, 0.186], ["N", 0.8333, 0.1667, 0.186], ["Ga", 0.0, 0.5, 0.2291], ["Ga", 0.1667, 0.8333, 0.2291], ["Ga", 0.0, 0.0, 0.2291], ["Ga", 0.1667, 0.3333, 0.2291], ["Ga", 0.3333, 0.6667, 0.2291], ["Ga", 0.3333, 0.1667, 0.2291], ["Ga", 0.5, 0.5, 0.2291], ["Ga", 0.6667, 0.8333, 0.2291], ["Ga", 0.5, 0.0, 0.2291], ["Ga", 0.6667, 0.3333, 0.2291], ["Ga", 0.8333, 0.6667, 0.2291], ["Ga", 0.8333, 0.1667, 0.2291], ["N", 0.1667, 0.6667, 0.2433], ["N", 0.3333, 1.0, 0.2433], ["N", 0.1667, 0.1667, 0.2433], ["N", 0.3333, 0.5, 0.2433], ["N", 0.5, 0.8333, 0.2433], ["N", 0.5, 0.3333, 0.2433], ["N", 0.6667, 0.6667, 0.2433], ["N", 0.8333, 1.0, 0.2433], ["N", 0.6667, 0.1667, 0.2433], ["N", 0.8333, 0.5, 0.2433], ["N", 0.0, 0.8333, 0.2433], ["N", 1.0, 0.3333, 0.2433], ["H", 0.3333, 1.0, 0.2658], ["H", 0.1667, 0.1667, 0.2658], ["H", 0.3333, 0.5, 0.2658], ["H", 0.5, 0.8333, 0.2658], ["H", 0.6667, 0.6667, 0.2658], ["H", 0.6667, 0.1667, 0.2658], ["H", 0.8333, 0.5, 0.2658], ["H", 0.0, 0.8333, 0.2658], ["H", 1.0, 0.3333, 0.2658], ["Sc", 0.9966, 0.6429, 0.9271], ["O", 0.7633, 0.7984, 0.8216], ["O", 0.198, 0.0567, 0.7077], ["Sc", 0.5115, 0.2033, 0.8739], ["O", 0.9937, 0.5201, 0.6603], ["O", 0.8123, 0.3159, 0.7071], ["O", 0.2691, 0.0833, 0.7766], ["O", 0.4542, 0.9676, 0.6598], ["O", 0.6289, 0.6726, 0.9233], ["Si", 0.287, 0.9486, 0.769], ["O", 0.5073, 0.0011, 0.9608], ["O", 0.664, 0.0923, 0.7592], ["Si", 0.6686, 0.3543, 0.8153], ["Sc", 0.8123, 0.0184, 0.7419], ["Si", 0.6815, 0.8665, 0.8034], ["Sc", 0.6025, 0.0736, 0.8036], ["O", 0.0118, 0.5205, 0.9582], ["N", 0.8574, 0.6626, 0.6608], ["N", 0.8093, 0.6739, 0.7592], ["Sc", 0.3554, 0.733, 0.8054], ["Sc", 0.0018, 0.1373, 0.7914], ["Si", 0.2804, 0.4118, 0.8192], ["Si", 0.8087, 0.9974, 0.6797], ["O", 0.1986, 0.1144, 0.9116], ["O", 0.9354, 0.3399, 0.8531], ["O", 0.5799, 0.8832, 0.9157], ["Si", 0.3281, 0.8167, 0.6728], ["O", 0.1443, 0.8776, 0.8366], ["O", 0.4936, 0.2115, 0.7069], ["O", 0.4553, 0.461, 0.9599], ["O", 0.0608, 0.5128, 0.9036], ["O", 0.6727, 0.5396, 0.7105], ["O", 0.5018, 0.5434, 0.6597], ["Sc", 0.5582, 0.9375, 0.8712], ["O", 0.315, 0.141, 0.8629], ["O", 0.7901, 0.1285, 0.6591], ["O", 0.488, 0.648, 0.7137], ["Si", 0.3391, 0.4999, 0.9464], ["O", 0.6759, 0.4965, 0.8062], ["Sc", 0.5005, 0.8962, 0.7379], ["O", 0.5543, 0.8533, 0.8264], ["N", 0.0218, 0.9871, 0.9577], ["O", 0.821, 0.8818, 0.7062], ["N", 0.4017, 0.676, 0.9552], ["N", 0.9346, 0.8846, 0.8901], ["O", 0.1386, 0.8163, 0.7598], ["O", 0.3169, 0.3158, 0.7017], ["Sc", 0.8844, 0.9534, 0.854], ["O", 0.371, 0.9236, 0.7968], ["Si", 0.891, 0.2217, 0.879], ["Sc", 0.1323, 0.9356, 0.883], ["Sc", 0.8276, 0.3088, 0.7552], ["O", 0.6797, 0.3606, 0.8516], ["O", 0.3265, 0.807, 0.7076], ["O", 0.3339, 0.7056, 0.7601], ["O", 0.6843, 0.3773, 0.7511], ["O", 0.8054, 0.2699, 0.9024], ["Sc", 0.3334, 0.5015, 0.6877], ["O", 0.3568, 0.7806, 0.8861], ["O", 0.1824, 0.8837, 0.9293], ["N", 0.9959, 0.6609, 0.7099], ["Si", 0.5705, 0.7672, 0.9386], ["Sc", 0.2347, 0.5754, 0.8779], ["O", 0.7874, 0.0582, 0.8696], ["O", 0.6685, 0.3132, 0.6585], ["Sc", 0.8717, 0.4701, 0.8735], ["O", 0.9575, 0.017, 0.658], ["O", 0.1191, 0.3502, 0.8071], ["Sc", 0.6615, 0.1732, 0.9383], ["Si", 0.0111, 0.6791, 0.6736], ["Sc", 0.6591, 0.691, 0.6872], ["Sc", 0.3879, 0.8879, 0.9258], ["O", 0.9372, 0.142, 0.7018], ["O", 0.3111, 0.1602, 0.659], ["O", 0.1461, 0.3373, 0.6608], ["O", 0.185, 0.39, 0.9612], ["O", 0.6509, 0.3339, 0.9571], ["O", 0.5282, 0.2203, 0.8009], ["Si", 0.0973, 0.7164, 0.8441], ["Sc", 0.47, 0.239, 0.7569], ["O", 0.3209, 0.296, 0.8114], ["O", 0.6885, 0.8556, 0.6591], ["O", 0.808, 0.5305, 0.9078], ["O", 0.4111, 0.0189, 0.745], ["O", 0.5067, 0.0692, 0.9048], ["Si", 0.6784, 0.5221, 0.7467], ["Sc", 0.2483, 0.0973, 0.821], ["O", 0.381, 0.5596, 0.8021], ["O", 0.055, 0.0684, 0.8302], ["O", 0.6665, 0.9926, 0.7051], ["O", 0.8417, 0.2046, 0.9589], ["Sc", 0.293, 0.298, 0.8887], ["O", 0.4909, 0.3515, 0.9], ["Sc", 0.6285, 0.4824, 0.9294], ["O", 0.9394, 0.2132, 0.7591], ["Sc", 0.4657, 0.6154, 0.7584], ["O", 0.0602, 0.7118, 0.8795], ["O", 0.5116, 0.4548, 0.7564], ["O", 0.7852, 0.3135, 0.8029], ["Sc", 0.0085, 0.3519, 0.9334], ["O", 0.3294, 0.6812, 0.6585], ["O", 0.7924, 0.0362, 0.8067], ["Sc", 0.1092, 0.1521, 0.6851], ["Sc", 0.9972, 0.3562, 0.6877], ["Si", 0.177, 0.0315, 0.9425], ["O", 0.6993, 0.8571, 0.9618], ["O", 0.9399, 0.6006, 0.8305], ["Sc", 0.0096, 0.4512, 0.8108], ["O", 0.309, 0.4743, 0.9115], ["O", 0.3154, 0.1203, 0.962], ["O", 0.8564, 0.6791, 0.956], ["O", 0.9573, 0.9798, 0.7622], ["Sc", 0.7758, 0.469, 0.6881], ["Sc", 0.14, 0.6371, 0.737], ["Sc", 0.9724, 0.8291, 0.7363], ["O", 0.5513, 0.0784, 0.847], ["Sc", 0.8354, 0.678, 0.8027], ["O", 0.1575, 0.4867, 0.7106], ["Sc", 0.6361, 0.1493, 0.6857], ["Sc", 0.8542, 0.8428, 0.9324], ["N", 0.6163, 0.8217, 0.769], ["Si", 0.3465, 0.185, 0.6944], ["O", 0.0064, 0.4977, 0.7682], ["O", 0.1715, 0.8018, 0.6595], ["O", 0.0257, 0.2425, 0.8975], ["O", 0.2848, 0.435, 0.8552], ["N", 0.187, 0.6348, 0.8342]]}, "structure_after_r2scan": {"lattice_angstrom": [[9.567, 5.524, 0.0], [-9.567, 5.524, 0.0], [0.0, 0.0, 45.339]], "sites_fractional": [["Ga", 0.9942, 0.4984, 0.6184], ["Ga", 0.1639, 0.8317, 0.6167], ["Ga", 0.991, 0.998, 0.6188], ["Ga", 0.1603, 0.3302, 0.6198], ["Ga", 0.3304, 0.663, 0.6175], ["Ga", 0.3313, 0.1675, 0.6189], ["Ga", 0.4992, 0.5034, 0.6205], ["Ga", 0.6667, 0.833, 0.6189], ["Ga", 0.4929, 0.9935, 0.6185], ["Ga", 0.6643, 0.3303, 0.6188], ["Ga", 0.8315, 0.6629, 0.6208], ["Ga", 0.8236, 0.1581, 0.6189], ["N", 0.1629, 0.6639, 0.604], ["N", 0.3297, 0.9991, 0.6047], ["N", 0.1622, 0.1649, 0.6054], ["N", 0.3281, 0.4956, 0.6051], ["N", 0.498, 0.8302, 0.6047], ["N", 0.4984, 0.3351, 0.6057], ["N", 0.6673, 0.6668, 0.6052], ["N", 0.8284, 0.9982, 0.6032], ["N", 0.6585, 0.1601, 0.6047], ["N", 0.8292, 0.4963, 0.604], ["N", 0.9982, 0.8339, 0.6053], ["N", 0.9924, 0.3293, 0.6059], ["Ga", 0.1661, 0.6659, 0.5612], ["Ga", 0.3332, 0.0003, 0.5615], ["Ga", 0.1659, 0.1665, 0.5621], ["Ga", 0.3329, 0.499, 0.562], ["Ga", 0.5006, 0.8333, 0.5616], ["Ga", 0.5003, 0.3344, 0.5623], ["Ga", 0.6672, 0.6667, 0.5623], ["Ga", 0.8326, 0.9998, 0.5611], ["Ga", 0.6658, 0.166, 0.5617], ["Ga", 0.8327, 0.4998, 0.5616], ["Ga", 0.999, 0.8333, 0.5619], ["Ga", 0.9989, 0.3327, 0.5622], ["N", 0.0, 0.5, 0.5474], ["N", 0.1667, 0.8333, 0.5474], ["N", 0.0, 0.0, 0.5474], ["N", 0.1667, 0.3333, 0.5474], ["N", 0.3333, 0.6667, 0.5474], ["N", 0.3333, 0.1667, 0.5474], ["N", 0.5, 0.5, 0.5474], ["N", 0.6667, 0.8333, 0.5474], ["N", 0.5, 0.0, 0.5474], ["N", 0.6667, 0.3333, 0.5474], ["N", 0.8333, 0.6667, 0.5474], ["N", 0.8333, 0.1667, 0.5474], ["Ga", 0.0, 0.5, 0.5043], ["Ga", 0.1667, 0.8333, 0.5043], ["Ga", 0.0, 0.0, 0.5043], ["Ga", 0.1667, 0.3333, 0.5043], ["Ga", 0.3333, 0.6667, 0.5043], ["Ga", 0.3333, 0.1667, 0.5043], ["Ga", 0.5, 0.5, 0.5043], ["Ga", 0.6667, 0.8333, 0.5043], ["Ga", 0.5, 0.0, 0.5043], ["Ga", 0.6667, 0.3333, 0.5043], ["Ga", 0.8333, 0.6667, 0.5043], ["Ga", 0.8333, 0.1667, 0.5043], ["N", 0.1667, 0.6667, 0.4902], ["N", 0.3333, 1.0, 0.4902], ["N", 0.1667, 0.1667, 0.4902], ["N", 0.3333, 0.5, 0.4902], ["N", 0.5, 0.8333, 0.4902], ["N", 0.5, 0.3333, 0.4902], ["N", 0.6667, 0.6667, 0.4902], ["N", 0.8333, 1.0, 0.4902], ["N", 0.6667, 0.1667, 0.4902], ["N", 0.8333, 0.5, 0.4902], ["N", 0.0, 0.8333, 0.4902], ["N", 1.0, 0.3333, 0.4902], ["Ga", 0.1667, 0.6667, 0.447], ["Ga", 0.3333, 1.0, 0.447], ["Ga", 0.1667, 0.1667, 0.447], ["Ga", 0.3333, 0.5, 0.447], ["Ga", 0.5, 0.8333, 0.447], ["Ga", 0.5, 0.3333, 0.447], ["Ga", 0.6667, 0.6667, 0.447], ["Ga", 0.8333, 1.0, 0.447], ["Ga", 0.6667, 0.1667, 0.447], ["Ga", 0.8333, 0.5, 0.447], ["Ga", 0.0, 0.8333, 0.447], ["Ga", 1.0, 0.3333, 0.447], ["N", 0.0, 0.5, 0.4329], ["N", 0.1667, 0.8333, 0.4329], ["N", 0.0, 0.0, 0.4329], ["N", 0.1667, 0.3333, 0.4329], ["N", 0.3333, 0.6667, 0.4329], ["N", 0.3333, 0.1667, 0.4329], ["N", 0.5, 0.5, 0.4329], ["N", 0.6667, 0.8333, 0.4329], ["N", 0.5, 0.0, 0.4329], ["N", 0.6667, 0.3333, 0.4329], ["N", 0.8333, 0.6667, 0.4329], ["N", 0.8333, 0.1667, 0.4329], ["Ga", 0.0, 0.5, 0.3897], ["Ga", 0.1667, 0.8333, 0.3897], ["Ga", 0.0, 0.0, 0.3897], ["Ga", 0.1667, 0.3333, 0.3897], ["Ga", 0.3333, 0.6667, 0.3897], ["Ga", 0.3333, 0.1667, 0.3897], ["Ga", 0.5, 0.5, 0.3897], ["Ga", 0.6667, 0.8333, 0.3897], ["Ga", 0.5, 0.0, 0.3897], ["Ga", 0.6667, 0.3333, 0.3897], ["Ga", 0.8333, 0.6667, 0.3897], ["Ga", 0.8333, 0.1667, 0.3897], ["N", 0.1667, 0.6667, 0.3756], ["N", 0.3333, 1.0, 0.3756], ["N", 0.1667, 0.1667, 0.3756], ["N", 0.3333, 0.5, 0.3756], ["N", 0.5, 0.8333, 0.3756], ["N", 0.5, 0.3333, 0.3756], ["N", 0.6667, 0.6667, 0.3756], ["N", 0.8333, 1.0, 0.3756], ["N", 0.6667, 0.1667, 0.3756], ["N", 0.8333, 0.5, 0.3756], ["N", 0.0, 0.8333, 0.3756], ["N", 1.0, 0.3333, 0.3756], ["H", 0.3333, 1.0, 0.3531], ["H", 0.1667, 0.1667, 0.3531], ["H", 0.3333, 0.5, 0.3531], ["H", 0.5, 0.8333, 0.3531], ["H", 0.6667, 0.6667, 0.3531], ["H", 0.6667, 0.1667, 0.3531], ["H", 0.8333, 0.5, 0.3531], ["H", 0.0, 0.8333, 0.3531], ["H", 1.0, 0.3333, 0.3531], ["Ga", 0.0025, 0.5033, 0.9984], ["Ga", 0.17, 0.8363, 0.0071], ["Ga", 0.0059, 0.0039, 0.9976], ["Ga", 0.17, 0.3393, 0.0018], ["Ga", 0.3504, 0.674, 0.9976], ["Ga", 0.3344, 0.1667, 0.0004], ["Ga", 0.4989, 0.4965, 0.0008], ["Ga", 0.6759, 0.8392, 0.0022], ["Ga", 0.5036, 0.0018, 0.0011], ["Ga", 0.668, 0.3356, 0.9979], ["Ga", 0.8397, 0.669, 0.9968], ["Ga", 0.8369, 0.171, 0.9991], ["N", 0.1769, 0.6698, 0.0123], ["N", 0.3374, 0.0014, 0.0157], ["N", 0.1697, 0.1717, 0.0141], ["N", 0.3382, 0.5056, 0.0149], ["N", 0.5071, 0.837, 0.0148], ["N", 0.5017, 0.3323, 0.014], ["N", 0.6703, 0.6652, 0.0128], ["N", 0.8423, 0.0072, 0.0141], ["N", 0.6698, 0.1708, 0.0138], ["N", 0.8355, 0.5023, 0.0128], ["N", 0.0012, 0.8331, 0.0146], ["N", 0.0026, 0.3382, 0.0141], ["Ga", 0.1682, 0.665, 0.057], ["Ga", 0.3353, 0.0016, 0.0584], ["Ga", 0.1665, 0.167, 0.0569], ["Ga", 0.3341, 0.501, 0.0575], ["Ga", 0.5003, 0.8334, 0.0574], ["Ga", 0.5007, 0.3331, 0.057], ["Ga", 0.6675, 0.6659, 0.0566], ["Ga", 0.8354, 0.0021, 0.0569], ["Ga", 0.6677, 0.1681, 0.0567], ["Ga", 0.8331, 0.5003, 0.0561], ["Ga", 0.9978, 0.833, 0.0576], ["Ga", 0.9997, 0.3336, 0.057], ["N", 0.0, 0.5, 0.0714], ["N", 0.1667, 0.8333, 0.0714], ["N", 0.0, 0.0, 0.0714], ["N", 0.1667, 0.3333, 0.0714], ["N", 0.3333, 0.6667, 0.0714], ["N", 0.3333, 0.1667, 0.0714], ["N", 0.5, 0.5, 0.0714], ["N", 0.6667, 0.8333, 0.0714], ["N", 0.5, 0.0, 0.0714], ["N", 0.6667, 0.3333, 0.0714], ["N", 0.8333, 0.6667, 0.0714], ["N", 0.8333, 0.1667, 0.0714], ["Ga", 0.0, 0.5, 0.1146], ["Ga", 0.1667, 0.8333, 0.1146], ["Ga", 0.0, 0.0, 0.1146], ["Ga", 0.1667, 0.3333, 0.1146], ["Ga", 0.3333, 0.6667, 0.1146], ["Ga", 0.3333, 0.1667, 0.1146], ["Ga", 0.5, 0.5, 0.1146], ["Ga", 0.6667, 0.8333, 0.1146], ["Ga", 0.5, 0.0, 0.1146], ["Ga", 0.6667, 0.3333, 0.1146], ["Ga", 0.8333, 0.6667, 0.1146], ["Ga", 0.8333, 0.1667, 0.1146], ["N", 0.1667, 0.6667, 0.1287], ["N", 0.3333, 1.0, 0.1287], ["N", 0.1667, 0.1667, 0.1287], ["N", 0.3333, 0.5, 0.1287], ["N", 0.5, 0.8333, 0.1287], ["N", 0.5, 0.3333, 0.1287], ["N", 0.6667, 0.6667, 0.1287], ["N", 0.8333, 1.0, 0.1287], ["N", 0.6667, 0.1667, 0.1287], ["N", 0.8333, 0.5, 0.1287], ["N", 0.0, 0.8333, 0.1287], ["N", 1.0, 0.3333, 0.1287], ["Ga", 0.1667, 0.6667, 0.1719], ["Ga", 0.3333, 1.0, 0.1719], ["Ga", 0.1667, 0.1667, 0.1719], ["Ga", 0.3333, 0.5, 0.1719], ["Ga", 0.5, 0.8333, 0.1719], ["Ga", 0.5, 0.3333, 0.1719], ["Ga", 0.6667, 0.6667, 0.1719], ["Ga", 0.8333, 1.0, 0.1719], ["Ga", 0.6667, 0.1667, 0.1719], ["Ga", 0.8333, 0.5, 0.1719], ["Ga", 0.0, 0.8333, 0.1719], ["Ga", 1.0, 0.3333, 0.1719], ["N", 0.0, 0.5, 0.186], ["N", 0.1667, 0.8333, 0.186], ["N", 0.0, 0.0, 0.186], ["N", 0.1667, 0.3333, 0.186], ["N", 0.3333, 0.6667, 0.186], ["N", 0.3333, 0.1667, 0.186], ["N", 0.5, 0.5, 0.186], ["N", 0.6667, 0.8333, 0.186], ["N", 0.5, 0.0, 0.186], ["N", 0.6667, 0.3333, 0.186], ["N", 0.8333, 0.6667, 0.186], ["N", 0.8333, 0.1667, 0.186], ["Ga", 0.0, 0.5, 0.2291], ["Ga", 0.1667, 0.8333, 0.2291], ["Ga", 0.0, 0.0, 0.2291], ["Ga", 0.1667, 0.3333, 0.2291], ["Ga", 0.3333, 0.6667, 0.2291], ["Ga", 0.3333, 0.1667, 0.2291], ["Ga", 0.5, 0.5, 0.2291], ["Ga", 0.6667, 0.8333, 0.2291], ["Ga", 0.5, 0.0, 0.2291], ["Ga", 0.6667, 0.3333, 0.2291], ["Ga", 0.8333, 0.6667, 0.2291], ["Ga", 0.8333, 0.1667, 0.2291], ["N", 0.1667, 0.6667, 0.2433], ["N", 0.3333, 1.0, 0.2433], ["N", 0.1667, 0.1667, 0.2433], ["N", 0.3333, 0.5, 0.2433], ["N", 0.5, 0.8333, 0.2433], ["N", 0.5, 0.3333, 0.2433], ["N", 0.6667, 0.6667, 0.2433], ["N", 0.8333, 1.0, 0.2433], ["N", 0.6667, 0.1667, 0.2433], ["N", 0.8333, 0.5, 0.2433], ["N", 0.0, 0.8333, 0.2433], ["N", 1.0, 0.3333, 0.2433], ["H", 0.3333, 1.0, 0.2658], ["H", 0.1667, 0.1667, 0.2658], ["H", 0.3333, 0.5, 0.2658], ["H", 0.5, 0.8333, 0.2658], ["H", 0.6667, 0.6667, 0.2658], ["H", 0.6667, 0.1667, 0.2658], ["H", 0.8333, 0.5, 0.2658], ["H", 0.0, 0.8333, 0.2658], ["H", 1.0, 0.3333, 0.2658], ["Sc", 0.9943, 0.6391, 0.9263], ["O", 0.7595, 0.7898, 0.8221], ["O", 0.2042, 0.0573, 0.7076], ["Sc", 0.5089, 0.1963, 0.8741], ["O", 0.9957, 0.5155, 0.6602], ["O", 0.8121, 0.3093, 0.7077], ["O", 0.2666, 0.0749, 0.7767], ["O", 0.4539, 0.963, 0.6599], ["O", 0.6256, 0.6695, 0.9229], ["Si", 0.2844, 0.941, 0.7687], ["O", 0.5029, 0.9965, 0.9611], ["O", 0.6586, 0.0853, 0.7596], ["Si", 0.6643, 0.347, 0.8152], ["Sc", 0.8098, 0.0096, 0.7426], ["Si", 0.6778, 0.8583, 0.8042], ["Sc", 0.6012, 0.0679, 0.8037], ["O", 0.0117, 0.5192, 0.9583], ["N", 0.8562, 0.6567, 0.6613], ["N", 0.807, 0.6654, 0.7603], ["Sc", 0.3544, 0.7261, 0.8055], ["Sc", 0.001, 0.1301, 0.7918], ["Si", 0.2744, 0.4033, 0.8192], ["Si", 0.8108, 0.9941, 0.6802], ["O", 0.1968, 0.1091, 0.9114], ["O", 0.9303, 0.3314, 0.8536], ["O", 0.5808, 0.8835, 0.9164], ["Si", 0.3269, 0.8125, 0.6731], ["O", 0.1417, 0.8704, 0.8363], ["O", 0.4977, 0.2102, 0.7066], ["O", 0.4543, 0.4586, 0.9601], ["O", 0.0547, 0.506, 0.9035], ["O", 0.6717, 0.5371, 0.7114], ["O", 0.5014, 0.543, 0.6597], ["Sc", 0.5538, 0.9296, 0.8715], ["O", 0.313, 0.1357, 0.8629], ["O", 0.7931, 0.1267, 0.6595], ["O", 0.4871, 0.6453, 0.7142], ["Si", 0.3375, 0.4962, 0.9463], ["O", 0.6736, 0.4901, 0.8063], ["Sc", 0.497, 0.8886, 0.7385], ["O", 0.5508, 0.844, 0.8274], ["N", 0.0193, 0.9834, 0.9576], ["O", 0.8215, 0.8764, 0.7065], ["N", 0.4001, 0.6723, 0.9552], ["N", 0.9324, 0.8793, 0.8902], ["O", 0.1355, 0.8079, 0.76], ["O", 0.3204, 0.3155, 0.7015], ["Sc", 0.8793, 0.9466, 0.854], ["O", 0.3718, 0.9165, 0.796], ["Si", 0.8857, 0.2146, 0.8797], ["Sc", 0.13, 0.9326, 0.8827], ["Sc", 0.8247, 0.3007, 0.7556], ["O", 0.6749, 0.3527, 0.8515], ["O", 0.3254, 0.8001, 0.7077], ["O", 0.3308, 0.6969, 0.7601], ["O", 0.6807, 0.3696, 0.751], ["O", 0.798, 0.2634, 0.9024], ["Sc", 0.3326, 0.4999, 0.6879], ["O", 0.3554, 0.7708, 0.8872], ["O", 0.1802, 0.8798, 0.9303], ["N", 0.9931, 0.6516, 0.7101], ["Si", 0.5686, 0.7643, 0.9386], ["Sc", 0.2306, 0.5665, 0.8781], ["O", 0.7833, 0.0512, 0.8705], ["O", 0.6732, 0.3102, 0.6587], ["Sc", 0.8649, 0.4602, 0.8733], ["O", 0.9606, 0.0148, 0.6584], ["O", 0.1134, 0.3433, 0.8075], ["Sc", 0.6566, 0.1666, 0.9383], ["Si", 0.0092, 0.6714, 0.6739], ["Sc", 0.6579, 0.6877, 0.6879], ["Sc", 0.3834, 0.8815, 0.9258], ["O", 0.9381, 0.1371, 0.7022], ["O", 0.3169, 0.1622, 0.6588], ["O", 0.1471, 0.3336, 0.6609], ["O", 0.1834, 0.3872, 0.9614], ["O", 0.6497, 0.3305, 0.957], ["O", 0.5244, 0.2127, 0.801], ["Si", 0.0962, 0.7108, 0.8449], ["Sc", 0.4666, 0.2295, 0.7568], ["O", 0.3113, 0.2857, 0.8108], ["O", 0.6912, 0.8531, 0.6593], ["O", 0.8054, 0.5256, 0.9075], ["O", 0.4061, 0.0111, 0.7442], ["O", 0.5011, 0.0616, 0.905], ["Si", 0.6748, 0.5146, 0.7476], ["Sc", 0.2458, 0.09, 0.8211], ["O", 0.3761, 0.5508, 0.8023], ["O", 0.051, 0.059, 0.8309], ["O", 0.6675, 0.9881, 0.7053], ["O", 0.8378, 0.2012, 0.9591], ["Sc", 0.2923, 0.2924, 0.8885], ["O", 0.4895, 0.3463, 0.9], ["Sc", 0.6271, 0.4792, 0.9289], ["O", 0.9339, 0.2025, 0.7598], ["Sc", 0.463, 0.6081, 0.7588], ["O", 0.0661, 0.7131, 0.8804], ["O", 0.508, 0.4471, 0.7568], ["O", 0.7813, 0.3066, 0.8031], ["Sc", 0.0055, 0.3495, 0.9337], ["O", 0.3284, 0.6775, 0.6585], ["O", 0.7892, 0.0279, 0.8073], ["Sc", 0.1115, 0.1493, 0.6859], ["Sc", 0.9956, 0.3497, 0.6876], ["Si", 0.1749, 0.028, 0.9425], ["O", 0.6968, 0.8521, 0.962], ["O", 0.937, 0.5932, 0.832], ["Sc", 0.0051, 0.4443, 0.8114], ["O", 0.3071, 0.4683, 0.9116], ["O", 0.3129, 0.1198, 0.962], ["O", 0.8528, 0.6745, 0.9558], ["O", 0.9544, 0.9711, 0.7627], ["Sc", 0.7733, 0.4623, 0.6899], ["Sc", 0.1373, 0.6277, 0.7377], ["Sc", 0.9669, 0.8178, 0.7369], ["O", 0.5459, 0.0694, 0.8473], ["Sc", 0.8337, 0.6711, 0.8038], ["O", 0.1553, 0.4795, 0.7107], ["Sc", 0.6374, 0.1443, 0.6862], ["Sc", 0.8517, 0.84, 0.932], ["N", 0.6119, 0.8151, 0.7698], ["Si", 0.3511, 0.1859, 0.6941], ["O", 0.0028, 0.4885, 0.7685], ["O", 0.1705, 0.7972, 0.6599], ["O", 0.0206, 0.2385, 0.8985], ["O", 0.2796, 0.4259, 0.8553], ["N", 0.1849, 0.6284, 0.8347]]}, "definitions": "The barrier for holes is the channel's valence edge less the insulator's, and that for electrons is the insulator's conduction edge less the channel's. By our own rule, the glass's valence edge passes over one filled level for every 20 anions, which in oxides usually puts it 0.2 to 0.7 eV under the highest, and with nitrogen can put it further. Its conduction edge passes over up to as many empty levels that are spread over fewer than ten atoms.", "run_times": ["r²SCAN and HSE06 on the channel's crystal (4 atoms): 11 s on 16 vCPUs (Intel Xeon).", "melt, quench and vibrations of the glass with PET-MAD, 6 runs (113 atoms): 1,718 to 2,060 s each on 4 vCPUs (AMD EPYC).", "r²SCAN relaxation of the glass in the DFT code, 6 runs (113 atoms): 241 to 870 s each on 16 vCPUs (Intel Xeon).", "levels of the glass in the DFT code, once with HSE06 and twice with dielectric-dependent PBE0, 6 runs (113 atoms): 326 to 711 s each on 16 vCPUs (AMD EPYC, Intel Xeon).", "melt and quench of the insulator on the channel with PET-MAD, 10 runs (295 atoms): 1,313 to 1,963 s each on 16 vCPUs (AMD EPYC).", "r²SCAN relaxation of the stack in the DFT code, 10 runs (385 atoms): 329 to 1,426 s each on 16 vCPUs (AMD EPYC, Intel Xeon)."]}